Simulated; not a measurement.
{"formula": "SrZn2As2", "space_group": "I4/mmm", "property": "Bader charges", "method": {"name": "r²SCAN, with Bader's analysis of the density", "program": "our DFT code", "known_error": "In our tests on over 100 crystals, our DFT code's and VASP's mean charges of an element differed by 0.01 e in the median, and by about 0.3 e at most, in perchlorates, where our DFT code's match a calculation with all the electrons."}, "notes": ["A Bader charge is not an oxidation state: in a salt it's usually smaller, and in an alloy it also counts how the atoms share the space.", "Our own script averages the atoms' charges, and gives any maximum of the density on a bond between two like atoms of a non-metal or metalloid to those atoms."], "caution": "The crystal's structure or ground state is in some doubt; see the notes after the results.", "values": {"mean_charges_e": {"Sr": 1.49, "Zn": 0.52, "As": -1.26}, "mean_basin_volumes_Å3": {"Sr": 20.3, "Zn": 14.2, "As": 30.0}}, "structure": {"cell": {"a": 4.029, "c": 13.391}, "sites": [["Sr", "2a", 0, 0, 0], ["Zn", "4d", 0, 0.5, 0.25], ["As", "4e", 0, 0, 0.3671]], "relaxed_in": "r²SCAN", "starting_structure": "a calculated one from the Open Quantum Materials Database"}, "ground_state": {"method": "r²SCAN", "program": "our DFT code", "energy_above_hull_meV_per_atom": 78, "magnetic_order": "none"}, "notes_on_the_results": {"notes": ["The remaining notes are on the crystal's structure and ground state.", "The crystal lies 78 meV per atom above another structure of this formula, one from the Materials Project in space group P-3m1.", "In r²SCAN, a gap as narrow as this crystal's is often half the real one, or less."]}, "run_times": {"this_property": ["Our DFT code, r²SCAN single point with Bader charges (5 atoms, 400 k-points): 18 s on 4 vCPUs (Intel Xeon)."]}}